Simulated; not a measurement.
{"formula": "ZnNiFe4O8", "space_group": "R3m", "property": "a calculation that gave no result", "of": {"calculation": "magnetocrystalline anisotropy", "settings": {"functional": "r2SCAN", "self-consistent": false}}, "method": {"name": "magnetocrystalline anisotropy, for the crystal as relaxed in r²SCAN+U (U = 2.4 eV on Ni and 2.5 eV on Fe)", "program": "dft"}, "notes": ["The remaining notes are on the crystal's structure and ground state.", "In our tests on oxides, the gap in r²SCAN with a U missed measured ones by 0.5 eV on average, and was about as often too wide as too narrow.", "r²SCAN+U can choose the wrong magnetic order, or give one to a crystal that really has none."], "structure": {"cell": {"a": 5.959, "c": 14.468}, "sites": [["Zn", "3a", 0, 0, 0], ["Ni", "3a", 0, 0, 0.3774], ["Fe", "3a", 0, 0, 0.7553], ["Fe", "9b", 0.1647, 0.8353, 0.2118], ["O", "3a", 0, 0, 0.136], ["O", "3a", 0, 0, 0.6224], ["O", "9b", 0.1596, 0.8404, 0.4655], ["O", "9b", 0.1783, 0.8217, 0.9555]], "relaxed_in": "r²SCAN+U (U = 2.4 eV on Ni and 2.5 eV on Fe)", "starting_structure": "a calculated one from the Materials Project"}, "ground_state": {"method": "r²SCAN+U", "program": "dft", "energy_above_hull_meV_per_atom": 8, "magnetic_order": "ferrimagnetic"}, "notes_on_the_results": {"notes": ["The anisotropy is not settled, since the spins' response to spin–orbit coupling comes out unstable. An unstable response may be the method's fault, or the calculated collinear order may be no minimum."]}, "run_times": {"this_calculation": ["r²SCAN single point with force-theorem magnetic anisotropy, stopped by an error, 3 runs (14 atoms, 4×4×4 k-mesh, spin-polarised): 22 to 46 s each on 16 vCPUs (AMD EPYC), summing to 92 s."]}}